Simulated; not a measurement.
{"material": "amorphous Ta₀.₈Dy₀.₂O₁.₉₇N₀.₂₂ on 4H-SiC", "family": "amorphous insulators on GaN and silicon carbide", "design": {"channel": "4H-SiC", "host": "Ta", "guest": "Dy", "share": 0.2, "nitrogen": 0.1}, "what": "one periodic stack of amorphous Ta₀.₈Dy₀.₂O₁.₉₇N₀.₂₂ and 4H-SiC(0001), with two interfaces", "formula": "Dy6Ta24C120H24N8O69Si120", "method": "Quenched from the melt with the learned potential PET-MAD, and partly relaxed in r²SCAN (our DFT code) with the channel's inner planes held. The barriers use this stack's line-up, HSE06 edges for the channel, and dielectric-dependent PBE0 edges for the vibrating glass. The channel is two mirrored halves, whose backs are capped with hydrogen and face each other across a gap.", "check_against_measurements": {"summary": "Barriers for holes were compared with 18 photoemission values from three groups, mostly of simple oxides on GaN. A change of insulator within one group's values was 0.63 eV off, against 1.03 eV for predicting no change, but among the metal oxides alone it was hardly better than predicting no change. Barriers for electrons failed the same check (1.6 eV off, no better than no change), and oxynitrides, the interface's own dipole and the other properties are unchecked.", "properties": {"barrier for holes": {"bar": "missed, with an error in a change of 0.63 eV, where 0.5 was allowed and predicting no change gives 1.03", "least_change_taken_as_resolved": "0.65 eV"}}, "failed": {"barrier for electrons": "an error in a change of 1.63 eV, against a bar of 0.50 and 1.60 for predicting no change"}}, "known_limit": "Against 12 measured cases on GaN and SiC, ten of this method's conduction edges were within about 0.8 eV, as often high as low. MgO's was about 3 eV too low, and that of an oxide of Al and Ti 1.5 eV too high. So a change in the barrier for electrons between insulators was no better than predicting none. Where our DFT code holds a lanthanide's 4f shell in the core, it uses pslibrary's PAW files with an added f projector. That projector was set by agreement with VASP, so a repeat in VASP isn't wholly independent.", "caveats": ["The learned potential treated Dy as Y. DFT has Dy with its 4f shell in the core, so the edges leave out any 4f levels.", "By our own rule, a cell is partly crystallised if its cations' strongest Bragg peak is over half a perfect crystal's. Glassy ones have 0.15 to 0.4 of it, and some lie between.", "The hybrid's gaps of these glasses can miss those of real films by about 2 eV either way. Silica's is 9.9 eV against a measured 8.9 (Afanas'ev and Stesmans, 2000), and MgO's barriers on GaN are 2.3 eV for holes and 0.1 for electrons, against a measured 1.2 and 2.8 (Supardan and colleagues, 2019)."], "quench_ps": 13.8, "partly_crystallised": false, "strongest_bragg_peak_of_the_cations": 0.203, "barriers_ev": {"electrons": 0.523, "holes": 1.28}, "r2scan_gap_at_one_k_point_ev": 2.757, "largest_force_left_ev_angstrom": 0.183, "structure_from_learned_potential": {"lattice_angstrom": [[9.228, 5.328, 0.0], [-9.228, 5.328, 0.0], [0.0, 0.0, 45.201]], "sites_fractional": [["Si", 0.0023, 0.5003, 0.606], ["Si", 0.1611, 0.8301, 0.6061], ["Si", 0.9986, 0.9961, 0.6065], ["Si", 0.1714, 0.3349, 0.6074], ["Si", 0.3319, 0.6703, 0.6055], ["Si", 0.3347, 0.1681, 0.6069], ["Si", 0.4988, 0.5035, 0.6041], ["Si", 0.6616, 0.8312, 0.6068], ["Si", 0.5022, 0.0016, 0.6053], ["Si", 0.6662, 0.3318, 0.6069], ["Si", 0.8285, 0.6676, 0.6064], ["Si", 0.8354, 0.1672, 0.6057], ["C", 0.1654, 0.6674, 0.5916], ["C", 0.3319, 0.9996, 0.5937], ["C", 0.1666, 0.1658, 0.5933], ["C", 0.3308, 0.5021, 0.5919], ["C", 0.4988, 0.8344, 0.5917], ["C", 0.5005, 0.3335, 0.5925], ["C", 0.6659, 0.6685, 0.5914], ["C", 0.8322, 0.9987, 0.5934], ["C", 0.6685, 0.168, 0.592], ["C", 0.8326, 0.5003, 0.5938], ["C", 0.9969, 0.8309, 0.5918], ["C", 0.0029, 0.333, 0.593], ["Si", 0.1664, 0.6668, 0.5503], ["Si", 0.3328, 0.9999, 0.551], ["Si", 0.1666, 0.1666, 0.551], ["Si", 0.3324, 0.5004, 0.5504], ["Si", 0.4999, 0.8333, 0.5503], ["Si", 0.5002, 0.333, 0.5506], ["Si", 0.6669, 0.6674, 0.5502], ["Si", 0.833, 0.9995, 0.551], ["Si", 0.6671, 0.167, 0.5504], ["Si", 0.833, 0.5001, 0.5511], ["Si", 0.9992, 0.8326, 0.5504], ["Si", 0.001, 0.3333, 0.5508], ["C", 0.1667, 0.5, 0.5368], ["C", 0.3333, 0.8333, 0.5368], ["C", 0.1667, 1.0, 0.5368], ["C", 0.3333, 0.3333, 0.5368], ["C", 0.5, 0.6667, 0.5368], ["C", 0.5, 0.1667, 0.5368], ["C", 0.6667, 0.5, 0.5368], ["C", 0.8333, 0.8333, 0.5368], ["C", 0.6667, 1.0, 0.5368], ["C", 0.8333, 0.3333, 0.5368], ["C", 0.0, 0.6667, 0.5368], ["C", 0.0, 0.1667, 0.5368], ["Si", 0.1667, 0.5, 0.4949], ["Si", 0.3333, 0.8333, 0.4949], ["Si", 0.1667, 1.0, 0.4949], ["Si", 0.3333, 0.3333, 0.4949], ["Si", 0.5, 0.6667, 0.4949], ["Si", 0.5, 0.1667, 0.4949], ["Si", 0.6667, 0.5, 0.4949], ["Si", 0.8333, 0.8333, 0.4949], ["Si", 0.6667, 1.0, 0.4949], ["Si", 0.8333, 0.3333, 0.4949], ["Si", 0.0, 0.6667, 0.4949], ["Si", 0.0, 0.1667, 0.4949], ["C", 0.1667, 0.6667, 0.4809], ["C", 0.3333, 0.0, 0.4809], ["C", 0.1667, 0.1667, 0.4809], ["C", 0.3333, 0.5, 0.4809], ["C", 0.5, 0.8333, 0.4809], ["C", 0.5, 0.3333, 0.4809], ["C", 0.6667, 0.6667, 0.4809], ["C", 0.8333, 0.0, 0.4809], ["C", 0.6667, 0.1667, 0.4809], ["C", 0.8333, 0.5, 0.4809], ["C", 0.0, 0.8333, 0.4809], ["C", 0.0, 0.3333, 0.4809], ["Si", 0.1667, 0.6667, 0.4392], ["Si", 0.3333, 0.0, 0.4392], ["Si", 0.1667, 0.1667, 0.4392], ["Si", 0.3333, 0.5, 0.4392], ["Si", 0.5, 0.8333, 0.4392], ["Si", 0.5, 0.3333, 0.4392], ["Si", 0.6667, 0.6667, 0.4392], ["Si", 0.8333, 0.0, 0.4392], ["Si", 0.6667, 0.1667, 0.4392], ["Si", 0.8333, 0.5, 0.4392], ["Si", 0.0, 0.8333, 0.4392], ["Si", 0.0, 0.3333, 0.4392], ["C", 1.0, 0.5, 0.4254], ["C", 0.1667, 0.8333, 0.4254], ["C", 0.0, 0.0, 0.4254], ["C", 0.1667, 0.3333, 0.4254], ["C", 0.3333, 0.6667, 0.4254], ["C", 0.3333, 0.1667, 0.4254], ["C", 0.5, 0.5, 0.4254], ["C", 0.6667, 0.8333, 0.4254], ["C", 0.5, 1.0, 0.4254], ["C", 0.6667, 0.3333, 0.4254], ["C", 0.8333, 0.6667, 0.4254], ["C", 0.8333, 0.1667, 0.4254], ["Si", 1.0, 0.5, 0.3835], ["Si", 0.1667, 0.8333, 0.3835], ["Si", 0.0, 0.0, 0.3835], ["Si", 0.1667, 0.3333, 0.3835], ["Si", 0.3333, 0.6667, 0.3835], ["Si", 0.3333, 0.1667, 0.3835], ["Si", 0.5, 0.5, 0.3835], ["Si", 0.6667, 0.8333, 0.3835], ["Si", 0.5, 1.0, 0.3835], ["Si", 0.6667, 0.3333, 0.3835], ["Si", 0.8333, 0.6667, 0.3835], ["Si", 0.8333, 0.1667, 0.3835], ["C", 0.1667, 0.6667, 0.3695], ["C", 0.3333, 0.0, 0.3695], ["C", 0.1667, 0.1667, 0.3695], ["C", 0.3333, 0.5, 0.3695], ["C", 0.5, 0.8333, 0.3695], ["C", 0.5, 0.3333, 0.3695], ["C", 0.6667, 0.6667, 0.3695], ["C", 0.8333, 0.0, 0.3695], ["C", 0.6667, 0.1667, 0.3695], ["C", 0.8333, 0.5, 0.3695], ["C", 0.0, 0.8333, 0.3695], ["C", 0.0, 0.3333, 0.3695], ["H", 0.1667, 0.6667, 0.3458], ["H", 0.3333, 0.0, 0.3458], ["H", 0.1667, 0.1667, 0.3458], ["H", 0.3333, 0.5, 0.3458], ["H", 0.5, 0.8333, 0.3458], ["H", 0.5, 0.3333, 0.3458], ["H", 0.6667, 0.6667, 0.3458], ["H", 0.8333, 0.0, 0.3458], ["H", 0.6667, 0.1667, 0.3458], ["H", 0.8333, 0.5, 0.3458], ["H", 0.0, 0.8333, 0.3458], ["H", 0.0, 0.3333, 0.3458], ["Si", 0.9976, 0.5013, 1.0], ["Si", 0.1663, 0.8341, 0.0014], ["Si", 0.0054, 0.0014, 0.9992], ["Si", 0.1639, 0.3333, 0.998], ["Si", 0.3352, 0.6725, 0.9991], ["Si", 0.3406, 0.1727, 0.9993], ["Si", 0.5034, 0.504, 0.9988], ["Si", 0.6665, 0.8335, 0.9986], ["Si", 0.5014, 0.0019, 0.0012], ["Si", 0.6667, 0.3389, 0.0022], ["Si", 0.8321, 0.6712, 0.9994], ["Si", 0.8318, 0.1695, 0.0007], ["C", 0.1662, 0.6664, 0.0135], ["C", 0.3343, 0.0026, 0.0136], ["C", 0.1701, 0.1696, 0.0126], ["C", 0.3331, 0.5019, 0.0119], ["C", 0.5017, 0.8354, 0.0142], ["C", 0.501, 0.3383, 0.0147], ["C", 0.6667, 0.6693, 0.0138], ["C", 0.8357, 0.0026, 0.0122], ["C", 0.6669, 0.1701, 0.0145], ["C", 0.8345, 0.5053, 0.0141], ["C", 0.9996, 0.8348, 0.0143], ["C", 0.9992, 0.3349, 0.0137], ["Si", 0.1665, 0.6662, 0.0556], ["Si", 0.3334, 0.0006, 0.0557], ["Si", 0.1674, 0.1674, 0.055], ["Si", 0.3334, 0.5003, 0.0547], ["Si", 0.5003, 0.8331, 0.0557], ["Si", 0.4998, 0.3345, 0.056], ["Si", 0.6665, 0.667, 0.0554], ["Si", 0.8338, 0.0002, 0.0551], ["Si", 0.6668, 0.167, 0.0562], ["Si", 0.8338, 0.5015, 0.0559], ["Si", 0.9995, 0.8335, 0.0558], ["Si", 0.0001, 0.3336, 0.0556], ["C", 0.1667, 0.5, 0.0695], ["C", 0.3333, 0.8333, 0.0695], ["C", 0.1667, 1.0, 0.0695], ["C", 0.3333, 0.3333, 0.0695], ["C", 0.5, 0.6667, 0.0695], ["C", 0.5, 0.1667, 0.0695], ["C", 0.6667, 0.5, 0.0695], ["C", 0.8333, 0.8333, 0.0695], ["C", 0.6667, 1.0, 0.0695], ["C", 0.8333, 0.3333, 0.0695], ["C", 0.0, 0.6667, 0.0695], ["C", 0.0, 0.1667, 0.0695], ["Si", 0.1667, 0.5, 0.1114], ["Si", 0.3333, 0.8333, 0.1114], ["Si", 0.1667, 1.0, 0.1114], ["Si", 0.3333, 0.3333, 0.1114], ["Si", 0.5, 0.6667, 0.1114], ["Si", 0.5, 0.1667, 0.1114], ["Si", 0.6667, 0.5, 0.1114], ["Si", 0.8333, 0.8333, 0.1114], ["Si", 0.6667, 1.0, 0.1114], ["Si", 0.8333, 0.3333, 0.1114], ["Si", 0.0, 0.6667, 0.1114], ["Si", 0.0, 0.1667, 0.1114], ["C", 0.1667, 0.6667, 0.1254], ["C", 0.3333, 0.0, 0.1254], ["C", 0.1667, 0.1667, 0.1254], ["C", 0.3333, 0.5, 0.1254], ["C", 0.5, 0.8333, 0.1254], ["C", 0.5, 0.3333, 0.1254], ["C", 0.6667, 0.6667, 0.1254], ["C", 0.8333, 0.0, 0.1254], ["C", 0.6667, 0.1667, 0.1254], ["C", 0.8333, 0.5, 0.1254], ["C", 0.0, 0.8333, 0.1254], ["C", 0.0, 0.3333, 0.1254], ["Si", 0.1667, 0.6667, 0.1671], ["Si", 0.3333, 0.0, 0.1671], ["Si", 0.1667, 0.1667, 0.1671], ["Si", 0.3333, 0.5, 0.1671], ["Si", 0.5, 0.8333, 0.1671], ["Si", 0.5, 0.3333, 0.1671], ["Si", 0.6667, 0.6667, 0.1671], ["Si", 0.8333, 0.0, 0.1671], ["Si", 0.6667, 0.1667, 0.1671], ["Si", 0.8333, 0.5, 0.1671], ["Si", 0.0, 0.8333, 0.1671], ["Si", 0.0, 0.3333, 0.1671], ["C", 1.0, 0.5, 0.1809], ["C", 0.1667, 0.8333, 0.1809], ["C", 0.0, 0.0, 0.1809], ["C", 0.1667, 0.3333, 0.1809], ["C", 0.3333, 0.6667, 0.1809], ["C", 0.3333, 0.1667, 0.1809], ["C", 0.5, 0.5, 0.1809], ["C", 0.6667, 0.8333, 0.1809], ["C", 0.5, 1.0, 0.1809], ["C", 0.6667, 0.3333, 0.1809], ["C", 0.8333, 0.6667, 0.1809], ["C", 0.8333, 0.1667, 0.1809], ["Si", 1.0, 0.5, 0.2228], ["Si", 0.1667, 0.8333, 0.2228], ["Si", 0.0, 0.0, 0.2228], ["Si", 0.1667, 0.3333, 0.2228], ["Si", 0.3333, 0.6667, 0.2228], ["Si", 0.3333, 0.1667, 0.2228], ["Si", 0.5, 0.5, 0.2228], ["Si", 0.6667, 0.8333, 0.2228], ["Si", 0.5, 1.0, 0.2228], ["Si", 0.6667, 0.3333, 0.2228], ["Si", 0.8333, 0.6667, 0.2228], ["Si", 0.8333, 0.1667, 0.2228], ["C", 0.1667, 0.6667, 0.2368], ["C", 0.3333, 0.0, 0.2368], ["C", 0.1667, 0.1667, 0.2368], ["C", 0.3333, 0.5, 0.2368], ["C", 0.5, 0.8333, 0.2368], ["C", 0.5, 0.3333, 0.2368], ["C", 0.6667, 0.6667, 0.2368], ["C", 0.8333, 0.0, 0.2368], ["C", 0.6667, 0.1667, 0.2368], ["C", 0.8333, 0.5, 0.2368], ["C", 0.0, 0.8333, 0.2368], ["C", 0.0, 0.3333, 0.2368], ["H", 0.1667, 0.6667, 0.2604], ["H", 0.3333, 0.0, 0.2604], ["H", 0.1667, 0.1667, 0.2604], ["H", 0.3333, 0.5, 0.2604], ["H", 0.5, 0.8333, 0.2604], ["H", 0.5, 0.3333, 0.2604], ["H", 0.6667, 0.6667, 0.2604], ["H", 0.8333, 0.0, 0.2604], ["H", 0.6667, 0.1667, 0.2604], ["H", 0.8333, 0.5, 0.2604], ["H", 0.0, 0.8333, 0.2604], ["H", 0.0, 0.3333, 0.2604], ["O", 0.9766, 0.4861, 0.9633], ["Ta", 0.5117, 0.3182, 0.9333], ["O", 0.5208, 0.3293, 0.7503], ["Dy", 0.26, 0.4969, 0.9292], ["N", 0.5511, 0.4657, 0.691], ["O", 0.5198, 0.5049, 0.9625], ["O", 0.166, 0.5195, 0.7001], ["Ta", 0.179, 0.1157, 0.7297], ["O", 0.1276, 0.9811, 0.695], ["O", 0.6658, 0.7195, 0.8837], ["Ta", 1.0, 0.8381, 0.6712], ["O", 0.341, 0.7155, 0.8058], ["O", 0.3223, 0.0564, 0.735], ["N", 0.6581, 0.8271, 0.9607], ["O", 0.4067, 0.1822, 0.9004], ["O", 0.5139, 0.7042, 0.6946], ["O", 0.4691, 0.4189, 0.8609], ["Ta", 0.439, 0.1383, 0.7696], ["N", 0.4972, 0.5096, 0.6413], ["Ta", 0.3264, 0.6824, 0.7282], ["Dy", 0.8196, 0.2709, 0.751], ["Dy", 0.6147, 0.8942, 0.8641], ["O", 0.8157, 0.6779, 0.6431], ["O", 0.9671, 0.7953, 0.7567], ["O", 0.0097, 0.6759, 0.6885], ["Ta", 0.8366, 0.8319, 0.7426], ["N", 0.8323, 0.6099, 0.8539], ["Ta", 0.8272, 0.4971, 0.8121], ["Ta", 0.8806, 0.0383, 0.8026], ["O", 0.665, 0.276, 0.9161], ["Ta", 0.1469, 0.6343, 0.6725], ["Ta", 0.6673, 0.6872, 0.929], ["O", 0.2007, 0.3395, 0.6436], ["O", 0.8214, 0.7835, 0.6952], ["O", 0.6567, 0.5244, 0.8101], ["Ta", 0.2786, 0.2815, 0.8807], ["Dy", 0.5294, 0.7007, 0.7836], ["O", 0.4758, 0.8187, 0.7499], ["O", 0.604, 0.1285, 0.7664], ["O", 0.8229, 0.178, 0.9632], ["O", 0.4309, 0.2295, 0.8057], ["N", 0.6372, 0.8149, 0.6444], ["O", 0.5937, 0.7253, 0.8309], ["O", 0.2209, 0.1776, 0.7703], ["O", 0.1547, 0.9384, 0.9089], ["O", 0.6705, 0.344, 0.9659], ["Ta", 0.498, 0.8518, 0.6703], ["O", 0.0203, 0.5043, 0.6417], ["O", 0.1387, 0.8143, 0.6423], ["O", 0.839, 0.1755, 0.6426], ["O", 0.0165, 0.9949, 0.9627], ["O", 0.4864, 0.0036, 0.8575], ["Ta", 0.6401, 0.6577, 0.6692], ["O", 0.4818, 0.6815, 0.9185], ["O", 0.0533, 0.5281, 0.8676], ["N", 0.7575, 0.8882, 0.7767], ["O", 0.8181, 0.3095, 0.7008], ["O", 0.0338, 0.0016, 0.8105], ["O", 0.3757, 0.1921, 0.9637], ["O", 0.0319, 0.65, 0.8113], ["Ta", 0.0234, 0.8269, 0.9367], ["O", 0.8308, 0.4473, 0.7726], ["Ta", 0.3571, 0.3403, 0.6665], ["O", 0.2267, 0.4296, 0.8821], ["O", 0.2665, 0.1102, 0.8543], ["O", 0.8628, 0.8455, 0.9187], ["O", 0.9713, 0.0359, 0.7317], ["Ta", 0.8297, 0.3314, 0.9389], ["O", 0.3638, 0.5335, 0.747], ["O", 0.8124, 0.0557, 0.8405], ["O", 0.2889, 0.958, 0.7914], ["O", 0.3461, 0.1854, 0.6438], ["O", 0.1781, 0.6746, 0.7532], ["Ta", 0.2302, 0.1586, 0.8151], ["O", 0.6688, 0.314, 0.6434], ["O", 0.3532, 0.3576, 0.9196], ["O", 0.5102, 0.9989, 0.965], ["O", 0.186, 0.2877, 0.8328], ["O", 0.5174, 0.0078, 0.6416], ["O", 0.1453, 0.3275, 0.9622], ["O", 0.646, 0.5069, 0.9168], ["Ta", 0.5167, 0.8682, 0.937], ["O", 0.6457, 0.6393, 0.7444], ["O", 0.0727, 0.1564, 0.8897], ["O", 0.832, 0.6847, 0.963], ["Dy", 0.9225, 0.0784, 0.9275], ["O", 0.9744, 0.6505, 0.9147], ["O", 0.3815, 0.8778, 0.9089], ["Ta", 0.4845, 0.4572, 0.7304], ["Ta", 0.2075, 0.7559, 0.7915], ["O", 0.1541, 0.8287, 0.9655], ["O", 0.938, 0.3014, 0.9104], ["Ta", 0.0112, 0.669, 0.873], ["O", 0.6795, 0.9805, 0.9108], ["O", 0.9989, 0.9747, 0.6422], ["O", 0.3393, 0.6898, 0.9628], ["O", 0.3261, 0.6909, 0.6419], ["O", 0.1841, 0.8324, 0.8584], ["O", 0.9354, 0.2068, 0.7822], ["O", 0.6277, 0.0253, 0.6913], ["Dy", 0.9992, 0.3081, 0.8601], ["Ta", 0.6375, 0.5895, 0.8505], ["N", 0.2824, 0.2943, 0.7079], ["Ta", 0.72, 0.2018, 0.6694], ["Ta", 0.3387, 0.9899, 0.8804], ["N", 0.3233, 0.7979, 0.693], ["O", 0.8318, 0.3489, 0.8309]]}, "structure_after_r2scan": {"lattice_angstrom": [[9.228, 5.328, 0.0], [-9.228, 5.328, 0.0], [0.0, 0.0, 45.201]], "sites_fractional": [["Si", 0.0028, 0.4995, 0.6067], ["Si", 0.1613, 0.8292, 0.6064], ["Si", 0.9983, 0.9951, 0.6067], ["Si", 0.1705, 0.334, 0.6074], ["Si", 0.3313, 0.6694, 0.6062], ["Si", 0.3344, 0.1672, 0.6068], ["Si", 0.4987, 0.5011, 0.6044], ["Si", 0.6608, 0.8292, 0.607], ["Si", 0.5021, 0.0002, 0.6059], ["Si", 0.6657, 0.3298, 0.6072], ["Si", 0.8286, 0.6659, 0.6062], ["Si", 0.8352, 0.166, 0.6061], ["C", 0.1653, 0.6665, 0.592], ["C", 0.3321, 0.9987, 0.5941], ["C", 0.1661, 0.165, 0.5934], ["C", 0.3311, 0.5018, 0.5923], ["C", 0.498, 0.8332, 0.592], ["C", 0.5004, 0.3319, 0.5925], ["C", 0.6656, 0.6667, 0.5914], ["C", 0.8318, 0.9977, 0.5936], ["C", 0.6681, 0.1664, 0.5922], ["C", 0.8328, 0.4989, 0.5941], ["C", 0.9972, 0.8302, 0.5919], ["C", 0.0022, 0.3322, 0.5932], ["Si", 0.1664, 0.6666, 0.5505], ["Si", 0.3329, 0.9997, 0.5511], ["Si", 0.1665, 0.1664, 0.5511], ["Si", 0.3325, 0.5005, 0.5506], ["Si", 0.4996, 0.8331, 0.5505], ["Si", 0.5003, 0.3328, 0.5507], ["Si", 0.6667, 0.667, 0.5503], ["Si", 0.8328, 0.9992, 0.5511], ["Si", 0.667, 0.1666, 0.5506], ["Si", 0.8331, 0.4998, 0.5513], ["Si", 0.9992, 0.8324, 0.5505], ["Si", 0.0009, 0.3331, 0.551], ["C", 0.1667, 0.5, 0.5368], ["C", 0.3333, 0.8333, 0.5368], ["C", 0.1667, 1.0, 0.5368], ["C", 0.3333, 0.3333, 0.5368], ["C", 0.5, 0.6667, 0.5368], ["C", 0.5, 0.1667, 0.5368], ["C", 0.6667, 0.5, 0.5368], ["C", 0.8333, 0.8333, 0.5368], ["C", 0.6667, 1.0, 0.5368], ["C", 0.8333, 0.3333, 0.5368], ["C", 0.0, 0.6667, 0.5368], ["C", 0.0, 0.1667, 0.5368], ["Si", 0.1667, 0.5, 0.4949], ["Si", 0.3333, 0.8333, 0.4949], ["Si", 0.1667, 1.0, 0.4949], ["Si", 0.3333, 0.3333, 0.4949], ["Si", 0.5, 0.6667, 0.4949], ["Si", 0.5, 0.1667, 0.4949], ["Si", 0.6667, 0.5, 0.4949], ["Si", 0.8333, 0.8333, 0.4949], ["Si", 0.6667, 1.0, 0.4949], ["Si", 0.8333, 0.3333, 0.4949], ["Si", 0.0, 0.6667, 0.4949], ["Si", 0.0, 0.1667, 0.4949], ["C", 0.1667, 0.6667, 0.4809], ["C", 0.3333, 0.0, 0.4809], ["C", 0.1667, 0.1667, 0.4809], ["C", 0.3333, 0.5, 0.4809], ["C", 0.5, 0.8333, 0.4809], ["C", 0.5, 0.3333, 0.4809], ["C", 0.6667, 0.6667, 0.4809], ["C", 0.8333, 0.0, 0.4809], ["C", 0.6667, 0.1667, 0.4809], ["C", 0.8333, 0.5, 0.4809], ["C", 0.0, 0.8333, 0.4809], ["C", 0.0, 0.3333, 0.4809], ["Si", 0.1667, 0.6667, 0.4392], ["Si", 0.3333, 0.0, 0.4392], ["Si", 0.1667, 0.1667, 0.4392], ["Si", 0.3333, 0.5, 0.4392], ["Si", 0.5, 0.8333, 0.4392], ["Si", 0.5, 0.3333, 0.4392], ["Si", 0.6667, 0.6667, 0.4392], ["Si", 0.8333, 0.0, 0.4392], ["Si", 0.6667, 0.1667, 0.4392], ["Si", 0.8333, 0.5, 0.4392], ["Si", 0.0, 0.8333, 0.4392], ["Si", 0.0, 0.3333, 0.4392], ["C", 1.0, 0.5, 0.4254], ["C", 0.1667, 0.8333, 0.4254], ["C", 0.0, 0.0, 0.4254], ["C", 0.1667, 0.3333, 0.4254], ["C", 0.3333, 0.6667, 0.4254], ["C", 0.3333, 0.1667, 0.4254], ["C", 0.5, 0.5, 0.4254], ["C", 0.6667, 0.8333, 0.4254], ["C", 0.5, 1.0, 0.4254], ["C", 0.6667, 0.3333, 0.4254], ["C", 0.8333, 0.6667, 0.4254], ["C", 0.8333, 0.1667, 0.4254], ["Si", 1.0, 0.5, 0.3835], ["Si", 0.1667, 0.8333, 0.3835], ["Si", 0.0, 0.0, 0.3835], ["Si", 0.1667, 0.3333, 0.3835], ["Si", 0.3333, 0.6667, 0.3835], ["Si", 0.3333, 0.1667, 0.3835], ["Si", 0.5, 0.5, 0.3835], ["Si", 0.6667, 0.8333, 0.3835], ["Si", 0.5, 1.0, 0.3835], ["Si", 0.6667, 0.3333, 0.3835], ["Si", 0.8333, 0.6667, 0.3835], ["Si", 0.8333, 0.1667, 0.3835], ["C", 0.1667, 0.6667, 0.3695], ["C", 0.3333, 0.0, 0.3695], ["C", 0.1667, 0.1667, 0.3695], ["C", 0.3333, 0.5, 0.3695], ["C", 0.5, 0.8333, 0.3695], ["C", 0.5, 0.3333, 0.3695], ["C", 0.6667, 0.6667, 0.3695], ["C", 0.8333, 0.0, 0.3695], ["C", 0.6667, 0.1667, 0.3695], ["C", 0.8333, 0.5, 0.3695], ["C", 0.0, 0.8333, 0.3695], ["C", 0.0, 0.3333, 0.3695], ["H", 0.1667, 0.6667, 0.3458], ["H", 0.3333, 0.0, 0.3458], ["H", 0.1667, 0.1667, 0.3458], ["H", 0.3333, 0.5, 0.3458], ["H", 0.5, 0.8333, 0.3458], ["H", 0.5, 0.3333, 0.3458], ["H", 0.6667, 0.6667, 0.3458], ["H", 0.8333, 0.0, 0.3458], ["H", 0.6667, 0.1667, 0.3458], ["H", 0.8333, 0.5, 0.3458], ["H", 0.0, 0.8333, 0.3458], ["H", 0.0, 0.3333, 0.3458], ["Si", 0.9983, 0.4985, 0.0007], ["Si", 0.1649, 0.832, 0.0008], ["Si", 0.0044, 0.9981, 0.9984], ["Si", 0.1637, 0.3307, 0.9985], ["Si", 0.334, 0.6693, 0.9991], ["Si", 0.34, 0.1702, 0.9997], ["Si", 0.5023, 0.502, 0.999], ["Si", 0.6657, 0.8313, 0.9982], ["Si", 0.5005, 0.9989, 0.0008], ["Si", 0.6664, 0.3364, 0.0019], ["Si", 0.8315, 0.6668, 0.0006], ["Si", 0.832, 0.17, 0.9998], ["C", 0.1663, 0.6657, 0.0135], ["C", 0.3333, 0.9997, 0.0133], ["C", 0.1691, 0.1663, 0.0125], ["C", 0.3327, 0.5001, 0.0122], ["C", 0.501, 0.8331, 0.014], ["C", 0.5011, 0.3366, 0.0146], ["C", 0.6666, 0.6676, 0.0139], ["C", 0.8353, 0.0017, 0.0114], ["C", 0.6657, 0.1676, 0.0141], ["C", 0.834, 0.5019, 0.0145], ["C", 0.9992, 0.8326, 0.0143], ["C", 0.9991, 0.3325, 0.0141], ["Si", 0.1666, 0.6662, 0.0555], ["Si", 0.3331, 0.9998, 0.0555], ["Si", 0.1671, 0.1665, 0.0549], ["Si", 0.3333, 0.5, 0.0548], ["Si", 0.5002, 0.8327, 0.0555], ["Si", 0.4999, 0.3342, 0.0559], ["Si", 0.6663, 0.6668, 0.0555], ["Si", 0.8338, 0.0003, 0.0547], ["Si", 0.6665, 0.1666, 0.0559], ["Si", 0.8335, 0.5006, 0.056], ["Si", 0.9996, 0.8332, 0.0558], ["Si", 0.9998, 0.3329, 0.0556], ["C", 0.1667, 0.5, 0.0695], ["C", 0.3333, 0.8333, 0.0695], ["C", 0.1667, 1.0, 0.0695], ["C", 0.3333, 0.3333, 0.0695], ["C", 0.5, 0.6667, 0.0695], ["C", 0.5, 0.1667, 0.0695], ["C", 0.6667, 0.5, 0.0695], ["C", 0.8333, 0.8333, 0.0695], ["C", 0.6667, 1.0, 0.0695], ["C", 0.8333, 0.3333, 0.0695], ["C", 0.0, 0.6667, 0.0695], ["C", 0.0, 0.1667, 0.0695], ["Si", 0.1667, 0.5, 0.1114], ["Si", 0.3333, 0.8333, 0.1114], ["Si", 0.1667, 1.0, 0.1114], ["Si", 0.3333, 0.3333, 0.1114], ["Si", 0.5, 0.6667, 0.1114], ["Si", 0.5, 0.1667, 0.1114], ["Si", 0.6667, 0.5, 0.1114], ["Si", 0.8333, 0.8333, 0.1114], ["Si", 0.6667, 1.0, 0.1114], ["Si", 0.8333, 0.3333, 0.1114], ["Si", 0.0, 0.6667, 0.1114], ["Si", 0.0, 0.1667, 0.1114], ["C", 0.1667, 0.6667, 0.1254], ["C", 0.3333, 0.0, 0.1254], ["C", 0.1667, 0.1667, 0.1254], ["C", 0.3333, 0.5, 0.1254], ["C", 0.5, 0.8333, 0.1254], ["C", 0.5, 0.3333, 0.1254], ["C", 0.6667, 0.6667, 0.1254], ["C", 0.8333, 0.0, 0.1254], ["C", 0.6667, 0.1667, 0.1254], ["C", 0.8333, 0.5, 0.1254], ["C", 0.0, 0.8333, 0.1254], ["C", 0.0, 0.3333, 0.1254], ["Si", 0.1667, 0.6667, 0.1671], ["Si", 0.3333, 0.0, 0.1671], ["Si", 0.1667, 0.1667, 0.1671], ["Si", 0.3333, 0.5, 0.1671], ["Si", 0.5, 0.8333, 0.1671], ["Si", 0.5, 0.3333, 0.1671], ["Si", 0.6667, 0.6667, 0.1671], ["Si", 0.8333, 0.0, 0.1671], ["Si", 0.6667, 0.1667, 0.1671], ["Si", 0.8333, 0.5, 0.1671], ["Si", 0.0, 0.8333, 0.1671], ["Si", 0.0, 0.3333, 0.1671], ["C", 1.0, 0.5, 0.1809], ["C", 0.1667, 0.8333, 0.1809], ["C", 0.0, 0.0, 0.1809], ["C", 0.1667, 0.3333, 0.1809], ["C", 0.3333, 0.6667, 0.1809], ["C", 0.3333, 0.1667, 0.1809], ["C", 0.5, 0.5, 0.1809], ["C", 0.6667, 0.8333, 0.1809], ["C", 0.5, 1.0, 0.1809], ["C", 0.6667, 0.3333, 0.1809], ["C", 0.8333, 0.6667, 0.1809], ["C", 0.8333, 0.1667, 0.1809], ["Si", 1.0, 0.5, 0.2228], ["Si", 0.1667, 0.8333, 0.2228], ["Si", 0.0, 0.0, 0.2228], ["Si", 0.1667, 0.3333, 0.2228], ["Si", 0.3333, 0.6667, 0.2228], ["Si", 0.3333, 0.1667, 0.2228], ["Si", 0.5, 0.5, 0.2228], ["Si", 0.6667, 0.8333, 0.2228], ["Si", 0.5, 1.0, 0.2228], ["Si", 0.6667, 0.3333, 0.2228], ["Si", 0.8333, 0.6667, 0.2228], ["Si", 0.8333, 0.1667, 0.2228], ["C", 0.1667, 0.6667, 0.2368], ["C", 0.3333, 0.0, 0.2368], ["C", 0.1667, 0.1667, 0.2368], ["C", 0.3333, 0.5, 0.2368], ["C", 0.5, 0.8333, 0.2368], ["C", 0.5, 0.3333, 0.2368], ["C", 0.6667, 0.6667, 0.2368], ["C", 0.8333, 0.0, 0.2368], ["C", 0.6667, 0.1667, 0.2368], ["C", 0.8333, 0.5, 0.2368], ["C", 0.0, 0.8333, 0.2368], ["C", 0.0, 0.3333, 0.2368], ["H", 0.1667, 0.6667, 0.2604], ["H", 0.3333, 0.0, 0.2604], ["H", 0.1667, 0.1667, 0.2604], ["H", 0.3333, 0.5, 0.2604], ["H", 0.5, 0.8333, 0.2604], ["H", 0.5, 0.3333, 0.2604], ["H", 0.6667, 0.6667, 0.2604], ["H", 0.8333, 0.0, 0.2604], ["H", 0.6667, 0.1667, 0.2604], ["H", 0.8333, 0.5, 0.2604], ["H", 0.0, 0.8333, 0.2604], ["H", 0.0, 0.3333, 0.2604], ["O", 0.9817, 0.483, 0.9645], ["Ta", 0.5072, 0.3033, 0.9332], ["O", 0.5132, 0.3248, 0.7499], ["Dy", 0.2536, 0.482, 0.9289], ["N", 0.5446, 0.4653, 0.6921], ["O", 0.5158, 0.5031, 0.9626], ["O", 0.1587, 0.5206, 0.704], ["Ta", 0.1702, 0.1071, 0.7302], ["O", 0.125, 0.9775, 0.6952], ["O", 0.6596, 0.7024, 0.8839], ["Ta", 0.0002, 0.8356, 0.6707], ["O", 0.38, 0.7493, 0.8122], ["O", 0.313, 0.0454, 0.7367], ["N", 0.657, 0.8211, 0.9601], ["O", 0.3886, 0.1514, 0.9026], ["O", 0.5233, 0.7072, 0.6948], ["O", 0.4698, 0.3982, 0.8628], ["Ta", 0.4363, 0.1384, 0.7696], ["N", 0.4972, 0.501, 0.6418], ["Ta", 0.3134, 0.6882, 0.7329], ["Dy", 0.8153, 0.2471, 0.7508], ["Dy", 0.6036, 0.8675, 0.8626], ["O", 0.8162, 0.6759, 0.6431], ["O", 0.9624, 0.7887, 0.7562], ["O", 0.0103, 0.6747, 0.6888], ["Ta", 0.8305, 0.822, 0.7423], ["N", 0.8424, 0.6004, 0.8564], ["Ta", 0.8372, 0.4766, 0.8143], ["Ta", 0.8796, 0.0239, 0.8043], ["O", 0.6611, 0.2656, 0.916], ["Ta", 0.1469, 0.6303, 0.674], ["Ta", 0.6557, 0.674, 0.9288], ["O", 0.1985, 0.3392, 0.6439], ["O", 0.8218, 0.778, 0.6952], ["O", 0.6672, 0.4988, 0.8132], ["Ta", 0.273, 0.2602, 0.8813], ["Dy", 0.5299, 0.6982, 0.7837], ["O", 0.4849, 0.818, 0.7493], ["O", 0.5972, 0.1212, 0.7669], ["O", 0.8242, 0.184, 0.9624], ["O", 0.4278, 0.2336, 0.8055], ["N", 0.6328, 0.807, 0.6444], ["O", 0.5951, 0.6977, 0.8307], ["O", 0.2094, 0.1689, 0.771], ["O", 0.1187, 0.8598, 0.9012], ["O", 0.6721, 0.3435, 0.9654], ["Ta", 0.4956, 0.8454, 0.6716], ["O", 0.0224, 0.502, 0.6424], ["O", 0.1399, 0.813, 0.6427], ["O", 0.8387, 0.1727, 0.643], ["O", 0.0098, 0.9816, 0.962], ["O", 0.4928, 0.0013, 0.858], ["Ta", 0.6411, 0.6544, 0.6692], ["O", 0.4736, 0.6684, 0.9182], ["O", 0.067, 0.5268, 0.8737], ["N", 0.757, 0.8783, 0.7776], ["O", 0.8122, 0.2989, 0.701], ["O", 0.0289, 0.9816, 0.8116], ["O", 0.3753, 0.1849, 0.9642], ["O", 0.0384, 0.6226, 0.8133], ["Ta", 0.0023, 0.7914, 0.9366], ["O", 0.835, 0.4201, 0.7752], ["Ta", 0.3519, 0.3367, 0.6664], ["O", 0.2272, 0.4125, 0.8822], ["O", 0.264, 0.0921, 0.8547], ["O", 0.8569, 0.8289, 0.9189], ["O", 0.9626, 0.0287, 0.7315], ["Ta", 0.8359, 0.3437, 0.9372], ["O", 0.3557, 0.5351, 0.7483], ["O", 0.8034, 0.0304, 0.8418], ["O", 0.2837, 0.9682, 0.7956], ["O", 0.3442, 0.1838, 0.644], ["O", 0.2008, 0.7029, 0.7632], ["Ta", 0.226, 0.1412, 0.8151], ["O", 0.6658, 0.3111, 0.6437], ["O", 0.3528, 0.345, 0.9197], ["O", 0.5077, 0.991, 0.9644], ["O", 0.1755, 0.2631, 0.8349], ["O", 0.5196, 0.0055, 0.6424], ["O", 0.1474, 0.3229, 0.9629], ["O", 0.6402, 0.4949, 0.9178], ["Ta", 0.5083, 0.8566, 0.9367], ["O", 0.6387, 0.6321, 0.7456], ["O", 0.0727, 0.1376, 0.893], ["O", 0.8302, 0.672, 0.9637], ["Dy", 0.9053, 0.0611, 0.9286], ["O", 0.9441, 0.6043, 0.9176], ["O", 0.3733, 0.8602, 0.9079], ["Ta", 0.4712, 0.4523, 0.7307], ["Ta", 0.226, 0.773, 0.8041], ["O", 0.1479, 0.8224, 0.9645], ["O", 0.9376, 0.2913, 0.9111], ["Ta", 0.0207, 0.6673, 0.8755], ["O", 0.6702, 0.9599, 0.9096], ["O", 0.9979, 0.9737, 0.6424], ["O", 0.3381, 0.6828, 0.9627], ["O", 0.3254, 0.6881, 0.643], ["O", 0.1989, 0.8147, 0.8512], ["O", 0.9308, 0.192, 0.7841], ["O", 0.6265, 0.0197, 0.6921], ["Dy", 0.0023, 0.3018, 0.8623], ["Ta", 0.6388, 0.5676, 0.8516], ["N", 0.2778, 0.2871, 0.7087], ["Ta", 0.7149, 0.1948, 0.669], ["Ta", 0.3368, 0.9735, 0.8785], ["N", 0.3209, 0.7941, 0.6949], ["O", 0.8401, 0.333, 0.8354]]}, "definitions": "The barrier for holes is the channel's valence edge less the insulator's, and that for electrons is the insulator's conduction edge less the channel's. By our own rule, the glass's valence edge passes over one filled level for every 20 anions, which in oxides usually puts it 0.2 to 0.7 eV under the highest, and with nitrogen can put it further. Its conduction edge passes over up to as many empty levels that are spread over fewer than ten atoms.", "run_times": ["r²SCAN and HSE06 on the channel's crystal in our DFT code (8 atoms): 8 s on 16 vCPUs (Intel Xeon).", "melt, quench and vibrations of the glass with PET-MAD, 6 runs (99 atoms): 1,376 to 2,006 s each on 4 vCPUs (AMD EPYC).", "r²SCAN relaxation of the glass in our DFT code, 6 runs (99 atoms): 185 to 943 s each on 16 vCPUs (Intel Xeon).", "levels of the glass in our DFT code, once with HSE06 and twice with dielectric-dependent PBE0, 6 runs (99 atoms): 320 to 649 s each on 16 vCPUs (Intel Xeon).", "melt and quench of the insulator on the channel with PET-MAD, 10 runs (275 atoms): 1,006 to 1,798 s each on 16 vCPUs (AMD EPYC).", "r²SCAN relaxation of the stack in our DFT code, 10 runs (371 atoms): 267 to 948 s each on 16 vCPUs (AMD EPYC, Intel Xeon)."]}